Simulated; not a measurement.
{"formula": "Y6BSe3S2", "space_group": "C2/m", "property": "surface energy and work function", "of": {"face": "(1 3 1)", "termination": "Y, with Y4BSe3S2 at 0.23 Å beneath it as cut"}, "method": {"name": "r²SCAN on a slab", "program": "dft", "known_error": "In our r²SCAN tests, work functions were 0.2 eV too low on average and up to 0.7 (37 faces of 16 crystals), and five elements' mean surface energies within 21% of measurement; compounds' are untested."}, "notes": ["The surface stress is rough: in our test on one face of a metal, it went from 0.8 to 1.9 N/m with the mesh and the thickness.", "The cut breaks 6.3 Y–Se (2.88 to 3.01 Å), 6.3 Y–Y (3.63 to 3.70 Å), 4.2 Y–S (2.79 Å) and 2.1 Y–B (2.59 Å) bonds per nm², for the two new faces together.", "The slab is bare and stoichiometric. A learned potential (PET-OMat) chose its cut and starting positions, from which r²SCAN relaxed it. A reconstruction may have been missed, and no other thickness was tried."], "structure": {"cell": {"a": 6.865, "b": 11.875, "c": 6.984, "beta": 109.06}, "sites": [["Y", "4i", 0.2359, 0, 0.7756], ["Y", "8j", 0.2296, 0.1559, 0.2219], ["B", "2a", 0, 0, 0], ["Se", "2d", 0, 0.5, 0.5], ["Se", "4h", 0, 0.1722, 0.5], ["S", "4g", 0, 0.3341, 0]], "relaxed_in": "r²SCAN", "starting_structure": "a guess, made by putting other elements into another crystal's structure, and relaxing or resizing it with learned potentials", "slab": {"atoms": 48, "thickness_A": 11.3, "surface_cell": {"a": 8.95, "b": 11.28, "gamma": 70.9}}}, "values": {"surface_energy_J_per_m2": 0.76, "work_function_eV": 2.57, "tensile_surface_stress_averaged_over_directions_N_per_m": 1.4, "outer_atoms_move_out_from_slab_middle_A": {"Y": -0.37}}, "ground_state": {"method": "r²SCAN", "program": "dft", "energy_above_hull_meV_per_atom": 0, "magnetic_order": "none"}, "run_times": {"this_property": ["The learned potential PET-OMat, first guess at the structure, which DFT may not use (12 atoms): 8 s on 4 vCPUs (Intel Xeon).", "The learned potential PET-OMat, screening and relaxations of candidate slabs, 3 runs (at most 112 atoms): from 25 s (1 face) to 4.1 min (17 faces) on 16 vCPUs, summing to 5.2 min.", "r²SCAN relaxation in a fixed cell, 3 runs (cell with vacuum): from 36 s (24 atoms, 36 k-points, 5 steps) to 67 s (48 atoms, 20 k-points, 6 steps) on 16 vCPUs, summing to 2.6 min.", "r²SCAN single point, 6 runs: from 19 s (24 atoms, 64 k-points, cell with vacuum) to 69 s (48 atoms, 35 k-points, cell with vacuum) on 16 vCPUs, summing to 4.5 min.", "Together these used 3.3 vCPU-hours.", "These runs were for 3 cuts of its faces together."]}}